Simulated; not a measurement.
{"material": "amorphous SiO₂/largely crystalline HfO₂ with an oxide layer of 75% Nb and 25% Ta", "family": "dipole layers between amorphous silica and largely crystalline hafnia", "design": {"dopant": "Ta", "codopant": "Nb", "share": 75}, "added_cations_1e14_per_cm2": {"Nb": 5.44, "Ta": 1.81}, "method": "Learned potentials made this structure. NEP89 quenched the two films, and PET-MAD relaxed them, and then, with every mass set to 25 u, melted the middle of the stack at 5000 K, held it at 3200 K for 4.5 ps, cooled it to 1400 K in 9 ps and then to 100 K, and relaxed it. r²SCAN at 500 eV (PAW, Γ point, dipole correction) then relaxed it for up to 12 steps, towards 0.12 eV/Å. Atoms tagged 0 stayed where the potentials put them, and those tagged 2 moved as one body. The undoped stacks' and crystalline oxides' values were calculated beforehand in the DFT code, with the same PAW files. A threshold shift is the vacuum step of a blank, which is the same stack with a layer of HfO₂, less this stack's.", "check_against_measurements": "This method missed its check: for six elements, differences between mean shifts were 0.32 V off, where 0.25 was allowed and predicting no change gives 0.44. That supports a large change's direction, and not its size. The other quantities are unchecked. No measured shift was compared for Nb.", "limits": "There is no silicon channel, gate metal or fixed charge, and the layer was put at the interface by hand. The potentials have no explicit long-range electrostatics. PET-MAD's energies favour large dipoles more than r²SCAN's do, so it probably exaggerates differences between layers. The slab's free faces can set its gap. The melt's height is fixed by an assumed volume for each oxide, which the added thickness mostly repeats.", "note": "This is one small glass. Its step scatters from glass to glass by 0.6 to 1.2 V, depending on the layer, so only the mean of many is a prediction. A state's shares are as the DFT code divides it among the atoms, and another division would give other shares.", "zero_of_the_shifts": "The blank only adds HfO₂ to HfO₂, which should shift nothing, yet its vacuum step lies 0.26 ± 0.05 V from that of the stack with no layer, for an unknown cause. So the zero of these shifts is unsure by about that much, and those from the blank were mostly more negative than the measured ones.", "threshold_shift_of_all_cells_V": {"mean": -0.292, "standard_error": 0.065, "cells": 128, "mean_from_the_stack_with_no_layer": -0.027}, "r2SCAN": {"vacuum_step_hafnia_less_silica_eV": -0.768, "slab_gap_eV": 3.236, "highest_filled_state_shares": {"O": 0.95, "Si": 0.03, "Hf": 0.02, "Nb": 0.0, "Ta": 0.0}, "lowest_empty_state_shares": {"O": 0.32, "Si": 0.02, "Hf": 0.01, "Nb": 0.64, "Ta": 0.01}, "threshold_shift_V": -0.286, "largest_force_left_eV_per_angstrom": 0.068, "dopants": {"Nb": {"effective_coordination_number": 4.67, "oxygen_bond_angstrom": 1.916, "share_of_its_oxygens_on_Si": 0.54, "share_of_its_oxygens_on_Hf": 0.21}, "Ta": {"effective_coordination_number": 4.63, "oxygen_bond_angstrom": 1.896, "share_of_its_oxygens_on_Si": 0.3, "share_of_its_oxygens_on_Hf": 0.5}}, "Si_O_Si_bridges": 38, "oxygens_on_one_Si": 20, "O_O_bonds": 0}, "structure_from_the_learned_potentials": {"cell_angstrom": [10.5, 10.5, 30.0], "elements": "O Si O O O Si Si Si Si O O Si O O Si O O Si O O O Si O O O O O Si Si Si O O O O O Si O Si O Si O O O Si Si O O O Si Si O O Si O Si O O O O O O Si O O Si O O O O O O Si Hf O O Hf O Hf O Hf O O Hf O Hf O O O O O Hf Hf Hf O O Hf O O O Hf O Hf O Hf O O O O Hf Hf Hf Hf O Hf O O O Hf O O O O O Hf O Hf O O O O Hf O O O O Hf O O O O O Hf O O O Nb O O O O Nb O O Nb Nb O O O O O Nb Ta Ta O O Nb O O O O O O", "tags": "0001011010000111101011011110001101000101110000011001111010000110010101112222112111222211111122212211222211112211122221122121221111122111212222111111111111111111111111111111", "positions_angstrom": [[9.705, 2.914, 5.471], [5.353, 4.503, 6.882], [2.316, 9.972, 5.995], [2.827, 3.721, 13.402], [0.91, 6.389, 7.811], [7.248, 6.155, 11.833], [7.35, 10.226, 13.346], [0.956, 6.766, 6.212], [1.616, 6.273, 11.929], [6.154, 0.969, 8.077], [7.594, 1.298, 5.909], [10.492, 2.656, 8.621], [0.578, 3.699, 7.526], [9.254, 7.99, 10.406], [4.048, 3.851, 9.545], [1.449, 6.828, 10.395], [1.982, 10.425, 10.653], [9.18, 1.547, 6.247], [0.821, 4.885, 12.225], [6.654, 5.392, 6.502], [0.291, 6.477, 17.402], [2.151, 0.882, 11.992], [1.204, 1.643, 8.999], [1.18, 2.19, 12.053], [6.793, 6.985, 10.512], [5.359, 0.23, 10.531], [7.008, 2.622, 10.58], [7.882, 5.614, 7.508], [3.874, 9.891, 6.532], [2.011, 6.292, 8.997], [8.169, 6.98, 12.891], [7.562, 9.412, 9.571], [5.508, 2.968, 6.364], [3.188, 6.096, 12.225], [10.183, 0.298, 5.898], [0.75, 9.684, 6.461], [4.953, 0.424, 5.829], [7.826, 7.79, 9.585], [9.308, 1.839, 7.846], [1.19, 7.765, 17.21], [9.96, 0.094, 10.203], [4.57, 3.895, 11.113], [0.666, 5.363, 5.389], [6.073, 1.426, 6.511], [3.725, 6.947, 6.694], [9.153, 5.271, 6.663], [5.13, 4.514, 8.503], [2.626, 4.698, 9.376], [0.343, 2.94, 15.966], [10.303, 4.247, 6.204], [4.221, 5.457, 6.237], [9.654, 3.286, 9.88], [0.895, 0.12, 9.446], [1.689, 10.428, 13.258], [8.09, 3.773, 10.114], [3.804, 10.355, 8.096], [10.108, 4.107, 16.742], [2.442, 7.147, 5.758], [4.506, 8.368, 6.457], [0.769, 9.697, 8.094], [0.193, 8.203, 5.995], [8.821, 9.573, 10.643], [8.342, 9.853, 12.142], [7.91, 7.113, 8.158], [4.909, 0.551, 9.046], [3.675, 1.375, 12.173], [7.689, 4.542, 8.729], [4.216, 2.169, 9.431], [3.37, 6.848, 8.291], [5.619, 3.325, 13.359], [8.053, 4.842, 11.341], [1.279, 3.519, 13.013], [0.964, 6.461, 24.173], [0.955, 2.459, 22.604], [0.963, 4.984, 22.789], [4.462, 1.207, 24.185], [7.762, 8.957, 19.042], [4.498, 7.811, 20.319], [2.713, 5.311, 24.605], [0.928, 2.26, 20.546], [4.662, 9.058, 18.784], [6.091, 6.411, 20.664], [6.211, 3.871, 23.079], [6.213, 0.059, 24.611], [0.96, 1.204, 24.184], [7.959, 10.238, 22.79], [6.183, 8.968, 20.95], [5.82, 4.598, 17.098], [6.17, 1.178, 20.389], [9.89, 0.956, 20.209], [6.33, 4.912, 19.24], [4.361, 2.238, 20.421], [7.962, 6.46, 24.175], [4.458, 7.708, 22.597], [0.962, 10.239, 22.783], [9.824, 4.983, 18.497], [2.71, 2.501, 24.559], [7.957, 2.461, 22.599], [6.358, 0.902, 12.869], [9.542, 9.866, 19.011], [6.214, 7.75, 24.552], [7.961, 1.209, 24.183], [4.462, 10.236, 22.796], [2.712, 3.869, 23.083], [8.197, 6.15, 19.174], [7.292, 2.41, 16.011], [2.585, 3.665, 21.036], [2.814, 7.417, 17.007], [6.211, 9.122, 23.08], [9.711, 9.125, 23.069], [6.147, 10.306, 18.897], [2.47, 4.786, 19.363], [6.396, 10.261, 16.72], [4.462, 6.455, 24.18], [2.705, 7.753, 24.55], [9.704, 2.505, 24.561], [7.957, 7.71, 22.59], [1.184, 7.689, 20.486], [0.563, 5.869, 19.909], [9.713, 5.316, 24.603], [4.461, 4.984, 22.79], [8.033, 0.955, 18.475], [9.712, 7.756, 24.54], [5.118, 9.205, 15.565], [4.458, 2.457, 22.6], [2.71, 9.122, 23.075], [1.789, 2.354, 16.559], [2.758, 8.874, 20.99], [9.655, 3.476, 20.996], [2.91, 6.527, 20.211], [7.74, 7.579, 20.515], [9.713, 0.061, 24.6], [6.212, 5.309, 24.603], [4.945, 6.442, 18.501], [6.428, 3.666, 20.904], [8.032, 2.369, 20.328], [2.707, 0.059, 24.604], [8.017, 3.69, 18.836], [7.961, 4.988, 22.787], [0.964, 7.71, 22.586], [6.208, 2.502, 24.554], [9.71, 3.873, 23.084], [4.483, 5.225, 14.957], [3.518, 10.417, 16.048], [2.957, 4.798, 17.361], [4.36, 4.816, 13.094], [7.362, 5.104, 14.922], [5.657, 7.366, 15.921], [1.116, 7.474, 12.939], [0.897, 8.689, 18.601], [7.329, 6.995, 14.631], [0.97, 8.6, 15.789], [9.888, 1.655, 16.121], [4.195, 6.038, 16.842], [6.188, 3.703, 15.447], [3.544, 8.452, 14.294], [4.41, 3.933, 19.363], [4.551, 1.382, 18.363], [2.629, 1.272, 20.246], [8.592, 7.567, 15.605], [1.796, 8.767, 14.122], [8.334, 0.679, 16.427], [3.505, 1.597, 16.801], [8.238, 0.167, 14.596], [0.892, 3.519, 18.977], [5.43, 1.955, 11.588], [9.422, 9.798, 17.054], [9.736, 8.583, 20.768], [6.423, 9.001, 13.982], [0.469, 3.295, 14.383], [4.557, 2.52, 15.68], [5.891, 5.981, 12.696]]}, "structure_after_r2SCAN": {"cell_angstrom": [10.5, 10.5, 30.0], "elements": "O Si O O O Si Si Si Si O O Si O O Si O O Si O O O Si O O O O O Si Si Si O O O O O Si O Si O Si O O O Si Si O O O Si Si O O Si O Si O O O O O O Si O O Si O O O O O O Si Hf O O Hf O Hf O Hf O O Hf O Hf O O O O O Hf Hf Hf O O Hf O O O Hf O Hf O Hf O O O O Hf Hf Hf Hf O Hf O O O Hf O O O O O Hf O Hf O O O O Hf O O O O Hf O O O O O Hf O O O Nb O O O O Nb O O Nb Nb O O O O O Nb Ta Ta O O Nb O O O O O O", "tags": "0001011010000111101011011110001101000101110000011001111010000110010101112222112111222211111122212211222211112211122221122121221111122111212222111111111111111111111111111111", "positions_angstrom": [[9.705, 2.914, 5.471], [5.353, 4.503, 6.882], [2.316, 9.972, 5.995], [2.867, 3.702, 13.336], [0.91, 6.389, 7.811], [7.283, 6.185, 11.799], [7.375, 10.16, 13.32], [0.956, 6.766, 6.212], [1.658, 6.27, 11.907], [6.154, 0.969, 8.077], [7.594, 1.298, 5.909], [10.492, 2.656, 8.621], [0.578, 3.699, 7.526], [9.29, 7.99, 10.366], [4.045, 3.832, 9.527], [1.457, 6.84, 10.386], [2.066, 10.408, 10.601], [9.18, 1.547, 6.247], [0.861, 4.88, 12.178], [6.654, 5.392, 6.502], [0.394, 6.373, 17.248], [2.224, 0.875, 11.936], [1.204, 1.643, 8.999], [1.261, 2.19, 11.914], [6.81, 7.037, 10.501], [5.394, 0.21, 10.512], [7.05, 2.615, 10.561], [7.882, 5.614, 7.508], [3.874, 9.891, 6.532], [2.011, 6.292, 8.997], [8.214, 6.997, 12.849], [7.631, 9.439, 9.504], [5.508, 2.968, 6.364], [3.236, 6.075, 12.169], [10.183, 0.298, 5.898], [0.75, 9.684, 6.461], [4.953, 0.424, 5.829], [7.853, 7.816, 9.564], [9.308, 1.839, 7.846], [1.324, 7.64, 17.082], [10.025, 0.094, 10.24], [4.601, 3.886, 11.078], [0.666, 5.363, 5.389], [6.073, 1.426, 6.511], [3.725, 6.947, 6.694], [9.153, 5.271, 6.663], [5.13, 4.514, 8.503], [2.627, 4.691, 9.373], [0.454, 2.825, 15.821], [10.303, 4.247, 6.204], [4.221, 5.457, 6.237], [9.672, 3.297, 9.877], [0.935, 0.117, 9.441], [1.783, 10.442, 13.213], [8.11, 3.781, 10.106], [3.804, 10.355, 8.096], [10.238, 3.992, 16.609], [2.442, 7.147, 5.758], [4.506, 8.368, 6.457], [0.769, 9.697, 8.094], [0.193, 8.203, 5.995], [8.864, 9.572, 10.605], [8.315, 9.802, 12.077], [7.91, 7.113, 8.158], [4.909, 0.551, 9.046], [3.738, 1.381, 12.139], [7.689, 4.542, 8.729], [4.216, 2.157, 9.409], [3.37, 6.848, 8.291], [5.71, 3.283, 13.244], [8.078, 4.868, 11.308], [1.328, 3.488, 12.911], [1.143, 6.286, 24.004], [1.135, 2.284, 22.436], [1.143, 4.81, 22.62], [4.641, 1.032, 24.016], [7.941, 8.803, 18.884], [4.664, 7.65, 20.132], [2.893, 5.136, 24.436], [1.098, 2.108, 20.378], [4.866, 8.874, 18.539], [6.264, 6.262, 20.506], [6.391, 3.696, 22.91], [6.393, -0.116, 24.443], [1.14, 1.029, 24.016], [8.139, 10.063, 22.622], [6.338, 8.818, 20.762], [5.959, 4.474, 16.957], [6.32, 1.029, 20.259], [10.068, 0.811, 20.048], [6.489, 4.756, 19.099], [4.512, 2.075, 20.26], [8.142, 6.285, 24.007], [4.638, 7.533, 22.429], [1.141, 10.064, 22.615], [9.988, 4.84, 18.366], [2.89, 2.326, 24.39], [8.136, 2.286, 22.43], [6.4, 0.866, 12.876], [9.718, 9.706, 18.879], [6.394, 7.576, 24.384], [8.141, 1.034, 24.014], [4.642, 10.061, 22.627], [2.891, 3.694, 22.914], [8.362, 5.999, 19.024], [7.454, 2.298, 15.864], [2.767, 3.487, 20.869], [2.941, 7.266, 16.889], [6.391, 8.947, 22.912], [9.89, 8.95, 22.9], [6.325, 10.149, 18.788], [2.648, 4.643, 19.234], [6.558, 10.15, 16.615], [4.642, 6.28, 24.011], [2.885, 7.578, 24.381], [9.884, 2.33, 24.392], [8.137, 7.535, 22.422], [1.371, 7.538, 20.342], [0.763, 5.73, 19.732], [9.892, 5.141, 24.434], [4.641, 4.809, 22.621], [8.177, 0.814, 18.37], [9.892, 7.581, 24.371], [5.191, 9.085, 15.602], [4.638, 2.282, 22.431], [2.89, 8.947, 22.906], [1.921, 2.27, 16.353], [2.948, 8.726, 20.804], [9.823, 3.344, 20.814], [3.083, 6.353, 20.152], [7.913, 7.424, 20.349], [9.893, -0.114, 24.432], [6.392, 5.134, 24.435], [5.044, 6.268, 18.397], [6.603, 3.514, 20.745], [8.2, 2.221, 20.165], [2.887, -0.116, 24.435], [8.172, 3.54, 18.675], [8.141, 4.813, 22.619], [1.144, 7.535, 22.418], [6.388, 2.327, 24.385], [9.89, 3.698, 22.915], [4.582, 5.123, 14.86], [3.595, 10.338, 15.957], [3.09, 4.62, 17.225], [4.405, 4.782, 12.998], [7.485, 5.001, 14.79], [5.762, 7.236, 15.868], [1.188, 7.475, 12.914], [1.068, 8.558, 18.471], [7.413, 6.911, 14.607], [1.119, 8.54, 15.71], [10.029, 1.529, 16.023], [4.313, 5.882, 16.72], [6.343, 3.58, 15.307], [3.669, 8.372, 14.206], [4.586, 3.77, 19.21], [4.696, 1.244, 18.223], [2.78, 1.102, 20.067], [8.664, 7.484, 15.592], [1.941, 8.764, 14.057], [8.477, 0.553, 16.332], [3.634, 1.529, 16.68], [8.361, 0.069, 14.503], [1.077, 3.376, 18.82], [5.5, 1.933, 11.588], [9.58, 9.674, 16.929], [9.907, 8.424, 20.619], [6.457, 8.954, 13.983], [0.487, 3.186, 14.237], [4.718, 2.387, 15.538], [5.933, 5.963, 12.654]]}, "run_times": ["melt and quench of 2 cells with the learned potential PET-MAD, 64 runs (172 atoms): 2,526 to 6,703 s each on 4 vCPUs (AMD EPYC, Intel Xeon).", "r²SCAN relaxation, 128 runs (172 atoms): 105 to 1,336 s each on 16 vCPUs (AMD EPYC, Intel Xeon).", "HSE06 single point, 4 runs (172 atoms): 536 to 884 s each on 16 vCPUs (AMD EPYC)."]}